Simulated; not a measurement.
{"material": "GaN with Zn on 16.7% of the cation sites and Ti on 16.7% of the cation sites, as a (0001) film at +2% biaxial strain", "wanted": "its permittivity, stiffness and piezoelectric constants", "series": ["GaN with 8 X on cation sites and 8 Ti on cation sites, in a cell of 48 formula units, as a film at +2% strain: the element X changes", "GaN with n Zn on cation sites and n Ti on cation sites, in a cell of 48 formula units, as a film at +2% strain: the number n changes", "GaN with 8 Zn on cation sites and 8 Ti on cation sites, in a cell of 48 formula units, as a film: the strain changes", "GaN with 8 Zn on cation sites and 8 X on cation sites, in a cell of 48 formula units, as a film at +2% strain: the element X changes"], "method": "Plane-wave PAW DFT in our DFT code, at 0 K, in a neutral periodic cell of 48 formula units, Ga32Zn8Ti8N48, with a smooth cutoff centred at 570 eV (510 in HSE06). Structures were searched with the learned potential PET-MAD, and relaxed on the forces of r²SCAN+rVV10. The cations are in one fixed quasi-random arrangement. The film is a bulk cell with no surfaces, whose plane is held at this strain from the same composition's stress-free wurtzite phase (positive is tensile). Its height is free. Values in r²SCAN, PBEsol and LDA are each relaxed again in that functional, on its own lattice. Gaps are between the last filled and the first empty level on four k-points that include Γ, after a search for lower electronic states, and HSE06's are on the r²SCAN+rVV10 structures. Optical permittivities and Born charges are by perturbation theory, on k-points that our DFT code refines. The ions' harmonic response, the stiffness and the Berry phases are by finite differences on a shifted 2×2×2 k-mesh.", "definitions": "Permittivities are relative and at fixed strain, stiffnesses are at fixed field, and piezoelectric constants are the proper ones. All are those of one domain, with no part from moving walls, hopping defects or a change of phase. Axis 3 is c, from a cation to the anion that it bonds along c, and the tensors are averaged about it. d33f = e33/C33 and e31f = e31 − e33·C13/C33 are a clamped film's, kt² = e33²/(e33² + ε₀·ε33·C33), and the sound speed is the longitudinal one at open circuit. Stiffnesses are the slopes of the stress in the strained state, and C13 is that of σ3. The effective polar frequency is that at which one vibration with all the Born charges' strength would give the ions' part of the permittivity. The shifts are means along axis 3, for a field or a strain along it, and linearity is tested only there. Coordinations are Hoppe's effective ones.", "known_errors": ["Mean errors of r²SCAN+rVV10 against measurements at room temperature, with marks that were set beforehand: undoped wurtzites' stiffness, 5% on 15 values (mark 10%); undoped wurtzites' piezoelectric constants, 17% on 6 values (mark 20%); undoped wurtzites' static permittivity, 8% on 5 values (mark 15%); d33 in wurtzite alloys other than AlScN, 57% on 4 values (mark 30%), which misses; their gain in d33, 37% on 6 changes with doping (mark 50%); wurtzites' optical permittivity, 12% on 11 values (mark 10%) and 37% on 5 changes with doping (mark 50%), which misses.", "For GaN alone, the sizes were off by these amounts: static permittivity +0 to +1% (2 values); stiffness −2 to +5% (5 values); optical permittivity +1% (1 value).", "Most alloys' measured values are films' or resonators', and laboratories differ by up to about half, so that error may not all be the method's. Strained films, GaN's piezoelectric constants and hosts other than AlN, GaN and ZnO weren't checked against measurements.", "Against denser k-meshes, in three alloys, the semilocal permittivities, stiffnesses and e33 moved by 0.2% at most, and the shears' e by under 2%.", "In 8 polar cells VASP, along our DFT code's patterns of shifts, differed on average by 12.6% in the ions' part of ε33, 1.2% in e33 and 0.3% in C33.", "In 12 nitride alloys, the standard deviation between two or three quasi-random arrangements was 0 to 8% in e33, 1 to 12% in d33f and 0 to 5% in ε33."], "phases": {"wurtzite": {"static_permittivity_33": {"r²SCAN+rVV10": 13.95, "r²SCAN": 14.04, "PBEsol": 15.08, "LDA": 14.59}, "static_permittivity_11": {"r²SCAN+rVV10": 12.0, "r²SCAN": 12.14, "PBEsol": 12.81, "LDA": 12.36}, "optical_permittivity_33": {"r²SCAN+rVV10": 6.46, "r²SCAN": 6.43, "PBEsol": 7.15, "LDA": 7.02}, "optical_permittivity_11": {"r²SCAN+rVV10": 6.27, "r²SCAN": 6.25, "PBEsol": 6.87, "LDA": 6.75}, "e33_C_per_m2": {"r²SCAN+rVV10": 1.41, "r²SCAN": 1.31, "PBEsol": 1.41, "LDA": 1.51}, "e31_C_per_m2": {"r²SCAN+rVV10": -0.21, "r²SCAN": -0.16, "PBEsol": -0.21, "LDA": -0.26}, "e15_C_per_m2": {"r²SCAN+rVV10": -0.13, "r²SCAN": -0.09, "PBEsol": -0.12, "LDA": -0.15}, "d33f_pm_per_V": {"r²SCAN+rVV10": 5.08, "r²SCAN": 4.74, "PBEsol": 5.35, "LDA": 5.41}, "e31f_C_per_m2": {"r²SCAN+rVV10": -0.74, "r²SCAN": -0.64, "PBEsol": -0.75, "LDA": -0.85}, "thickness_coupling_kt2_percent": {"r²SCAN+rVV10": 5.5, "r²SCAN": 4.8, "PBEsol": 5.3, "LDA": 5.9}, "C33_GPa": {"r²SCAN+rVV10": 277, "r²SCAN": 277, "PBEsol": 263, "LDA": 279}, "C11_GPa": {"r²SCAN+rVV10": 289, "r²SCAN": 285, "PBEsol": 273, "LDA": 292}, "C12_GPa": {"r²SCAN+rVV10": 115, "r²SCAN": 110, "PBEsol": 109, "LDA": 119}, "C13_GPa": {"r²SCAN+rVV10": 105, "r²SCAN": 101, "PBEsol": 100, "LDA": 109}, "C44_GPa": {"r²SCAN+rVV10": 84, "r²SCAN": 85, "PBEsol": 78, "LDA": 82}, "sound_speed_along_c_km_per_s": {"r²SCAN+rVV10": 7.27, "r²SCAN": 7.25, "PBEsol": 7.07, "LDA": 7.21}, "gap_eV": {"r²SCAN+rVV10": 1.67, "r²SCAN": 1.69, "PBEsol": 1.43, "LDA": 1.38, "HSE06": 2.58}, "lattice_constants_A": {"r²SCAN+rVV10": [3.274, 5.107], "r²SCAN": [3.281, 5.121], "PBEsol": [3.275, 5.111], "LDA": [3.244, 5.064]}, "what_explains_them_in_r²SCAN+rVV10": {"c_over_a": 1.56, "mean_u": 0.3851, "least_and_most_buckling_of_a_column_A": [0.51, 0.64], "volume_per_cation_site_A3": 23.7, "density_g_per_cm3": 5.561, "by_element": {"Ga": {"coordination": 3.9, "bond_A": 1.961, "bader_charge_e": 1.66, "born_charge_11_33_e": [2.77, 2.89], "shift_against_N_pm_per_MV_per_cm": 0.31, "shift_against_N_pm_per_percent_of_strain": 1.04}, "Zn": {"coordination": 3.9, "bond_A": 2.044, "bader_charge_e": 1.12, "born_charge_11_33_e": [1.98, 2.1], "shift_against_N_pm_per_MV_per_cm": 0.36, "shift_against_N_pm_per_percent_of_strain": 1.19}, "Ti": {"coordination": 3.9, "bond_A": 1.938, "bader_charge_e": 2.04, "born_charge_11_33_e": [3.55, 4.03], "shift_against_N_pm_per_MV_per_cm": 0.34, "shift_against_N_pm_per_percent_of_strain": 1.65}, "N": {"coordination": 3.9, "bond_A": 1.969, "bader_charge_e": -1.63, "born_charge_11_33_e": [-2.77, -2.95]}}, "mean_stress_in_the_plane_GPa": 6.9, "effective_polar_frequency_11_33_per_cm": [505, 469], "ions'_part_of_the_permittivity_33": {"linear": 7.49, "between fields of ±1 MV/cm": 7.49}, "with_the_ions_clamped": {"e33_C_per_m2": -0.93, "C33_GPa": 389}, "ions'_part_of_e33_C_per_m2": {"linear": 2.34, "between strains of ±0.5%": 2.34}}}}, "changes": {"from": "GaN with Zn on 16.7% of the cation sites and Ti on 16.7% of the cation sites, as a (0001) film at 0% biaxial strain", "the wurtzite phase's static permittivity along c": {"r²SCAN+rVV10": 0.81, "r²SCAN": 0.77, "PBEsol": 0.93, "LDA": 0.93, "methods_agree_on_the_sign": "yes"}, "the wurtzite phase's e33, in C/m²": {"r²SCAN+rVV10": 0.44, "r²SCAN": 0.42, "PBEsol": 0.45, "LDA": 0.46, "methods_agree_on_the_sign": "yes"}, "the wurtzite phase's d33 with its plane clamped, in pm/V": {"r²SCAN+rVV10": 2.05, "r²SCAN": 1.94, "PBEsol": 2.19, "LDA": 2.18, "methods_agree_on_the_sign": "yes"}, "the wurtzite phase's thickness coupling kt², in %": {"r²SCAN+rVV10": 3.0, "r²SCAN": 2.7, "PBEsol": 2.9, "LDA": 3.2, "methods_agree_on_the_sign": "yes"}, "the wurtzite phase's C33, in GPa": {"r²SCAN+rVV10": -43, "r²SCAN": -41, "PBEsol": -41, "LDA": -45, "methods_agree_on_the_sign": "yes"}}, "r²SCAN+rVV10_structure_of_the_wurtzite_phase": {"cell_A": [[9.821, 0.0, 0.0], [0.0, 11.34, 0.0], [0.0, 0.0, 10.215]], "fractional_positions": {"Ga": "0.9961 0.9999 0.9994; 0.1675 0.2461 0.0023; 0.0041 0.1646 0.2516; 0.9973 0.0012 0.5038; 0.1686 0.2469 0.5049; 0.0011 0.1677 0.7506; 0.1662 0.4132 0.7472; 0.9960 0.6694 0.2520; 0.1667 0.9237 0.2514; 0.0007 0.4985 0.5048; 0.9950 0.6675 0.7463; 0.1678 0.9220 0.7495; 0.3305 0.1646 0.2516; 0.4999 0.4110 0.2521; 0.4994 0.2451 0.5068; 0.3338 0.5003 0.9998; 0.5031 0.7526 0.9926; 0.5007 0.9248 0.2528; 0.5062 0.7565 0.5030; 0.4986 0.9163 0.7524; 0.8336 0.2453 0.9981; 0.6650 0.1630 0.2514; 0.6661 0.9996 0.5023; 0.8334 0.2451 0.5024; 0.6652 0.1653 0.7491; 0.8307 0.4150 0.7479; 0.6628 0.4999 0.9954; 0.8313 0.9221 0.2522; 0.6675 0.4989 0.5037; 0.8326 0.7542 0.5024; 0.6668 0.6666 0.7512; 0.8330 0.9196 0.7542", "Zn": "0.1688 0.4112 0.2524; 0.3386 0.9988 0.9987; 0.3378 0.0032 0.5048; 0.3351 0.1628 0.7495; 0.5018 0.4135 0.7470; 0.3359 0.6688 0.7467; 0.6665 0.9970 0.9985; 0.8269 0.7563 0.9978", "Ti": "0.0004 0.4999 0.9957; 0.1648 0.7524 0.9955; 0.1652 0.7530 0.4998; 0.4982 0.2495 0.9941; 0.3355 0.6671 0.2410; 0.3321 0.4981 0.5003; 0.8355 0.4139 0.2468; 0.6698 0.6675 0.2462", "N": "0.9989 0.0000 0.1922; 0.1652 0.2450 0.1911; 0.0001 0.1664 0.4419; 0.1667 0.4192 0.4496; 0.9998 0.0026 0.6926; 0.1601 0.2520 0.6929; 0.0005 0.1677 0.9427; 0.1660 0.4181 0.9440; 0.9925 0.5046 0.1863; 0.1644 0.7495 0.1911; 0.9996 0.6654 0.4435; 0.1548 0.9098 0.4413; 0.9977 0.5002 0.6954; 0.1564 0.7533 0.6846; 0.0063 0.6606 0.9405; 0.1588 0.9108 0.9425; 0.3326 0.9988 0.1991; 0.5009 0.2493 0.1894; 0.3332 0.1743 0.4400; 0.5021 0.4169 0.4427; 0.3328 0.9918 0.6973; 0.5065 0.2465 0.6916; 0.3353 0.1742 0.9509; 0.4970 0.4178 0.9511; 0.3417 0.5049 0.1955; 0.5027 0.7491 0.1945; 0.3345 0.6681 0.4338; 0.5075 0.9140 0.4400; 0.3253 0.4981 0.6818; 0.5073 0.7496 0.6888; 0.3294 0.6680 0.9544; 0.5013 0.9098 0.9398; 0.6673 0.0013 0.1973; 0.8341 0.2508 0.1930; 0.6678 0.1671 0.4414; 0.8358 0.4157 0.4357; 0.6680 0.9999 0.6920; 0.8340 0.2505 0.6924; 0.6667 0.1749 0.9412; 0.8340 0.4172 0.9454; 0.6697 0.4977 0.1946; 0.8309 0.7511 0.2018; 0.6697 0.6649 0.4348; 0.8340 0.9175 0.4436; 0.6745 0.5036 0.6902; 0.8325 0.7513 0.6921; 0.6619 0.6612 0.9433; 0.8394 0.9199 0.9398"}}, "run_times": ["one phase's search with PET-MAD, and its r²SCAN+rVV10 relaxations in our DFT code, 2 runs (96 atoms): 137 to 184 s each on 8 vCPUs (AMD EPYC).", "one phase's r²SCAN+rVV10 relaxations in our DFT code as a clamped film, with starts and steps from PET-MAD (96 atoms): 258 s on 8 vCPUs (Intel Xeon).", "r²SCAN+rVV10 relaxations and responses to fields and strains, for 1 phase, in our DFT code (96 atoms): 3,607 s on 16 vCPUs (Intel Xeon).", "the phases relaxed again in r²SCAN, in our DFT code, with steps from PET-MAD (96 atoms): 571 s on 8 vCPUs (Intel Xeon).", "r²SCAN relaxations and responses to fields and strains, for 1 phase, in our DFT code (96 atoms): 2,976 s on 16 vCPUs (Intel Xeon).", "the phases relaxed again in PBEsol, in our DFT code, with steps from PET-MAD (96 atoms): 65 s on 8 vCPUs (Intel Xeon).", "PBEsol relaxations and responses to fields and strains, for 1 phase, in our DFT code (96 atoms): 1,498 s on 16 vCPUs (Intel Xeon).", "the phases relaxed again in LDA, in our DFT code, with steps from PET-MAD (96 atoms): 72 s on 8 vCPUs (AMD EPYC).", "LDA relaxations and responses to fields and strains, for 1 phase, in our DFT code (96 atoms): 6,937 s on 16 vCPUs (Intel Xeon).", "HSE06 single points in our DFT code, with a search for lower electronic states (96 atoms): 13 s on one H100."]}